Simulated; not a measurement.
{"formula": "MnFeIr2", "space_group": "P4/mmm", "property": "electric field gradients and quadrupole couplings", "method": {"name": "r²SCAN", "program": "dft", "known_error": "These runs use the DFT code's usual PAW data, as the ground state did."}, "notes": ["The gradients are for atoms at rest. Vzz is the tensor's principal value of largest size. A coupling is the size of eQVzz/h, for the isotope's tabulated quadrupole moment Q (Stone, IAEA, INDC(NDS)-0833, 2021).", "Spin–orbit coupling is left out, which can move the gradients at and beside Ir. In our tests it moved some heavy elements' by next to nothing, and Bi's in Bi₂Se₃ by over half.", "The gradients are those of the magnetic state, whose order, uneven filling of the orbitals or slight distortion can give a site a gradient or an asymmetry that the structure's symmetry forbids. Where it makes a site's atoms differ, the largest is given. An NQR line leaves out the hyperfine field of that order, which would split it.", "The remaining notes are on the crystal's structure and ground state.", "r²SCAN puts the magnetic metals Cr, Fe and Co too low in energy beside many of their compounds, so one that has been made can seem unstable, most of all where that element is among its competing phases.", "r²SCAN can give a metal moments that are too large, or that the real one lacks, and can choose the wrong order."], "caution": "Some of these results are doubtful; see the notes after them.", "values": {"sites": {"Mn": {"Vzz_1e21_V_per_m2": -1.35, "asymmetry": 0.0, "isotope": "55Mn", "quadrupole_coupling_size_MHz": 10.8, "highest_NQR_line_MHz": 3.24}, "Fe": {"Vzz_1e21_V_per_m2": -3.26, "asymmetry": 0.0}, "Ir": {"Vzz_1e21_V_per_m2": 14.2, "asymmetry": 0.41, "Vzz_axis": "along c", "isotope": "191Ir", "quadrupole_coupling_size_MHz": 280, "highest_NQR_line_MHz": 144}}}, "structure": {"cell": {"a": 3.908, "c": 3.54}, "sites": [["Mn", "1a", 0, 0, 0], ["Fe", "1c", 0.5, 0.5, 0], ["Ir", "2e", 0, 0.5, 0.5]], "relaxed_in": "r²SCAN", "starting_structure": "a calculated one from the Alexandria database"}, "ground_state": {"method": "r²SCAN", "program": "dft", "energy_above_hull_meV_per_atom": 43, "magnetic_order": "ferrimagnetic"}, "notes_on_the_results": {"notes": ["By Löwdin's projections in the DFT code, Ir's d orbitals hold 8.09 electrons, and dxy + dx²−y² − (dxz + dyz)/2 − dz² is −0.10, with z along the axis of Vzz. These counts move charge from anions to cations, so they compare only between sites with like neighbours, and to about 0.03 electron. A positive imbalance makes Vzz more positive, but uneven p orbitals, which aren't counted, often outweigh it.", "The gradient at Ir is less sure than the known error says.", "At Mn and Fe, a coarser mesh of k-points may change the gradient by up to a quarter, or by 0.04 × 10²¹ V/m² where it is small."]}, "run_times": {"this_property": ["r²SCAN single point with electric field gradients (4 atoms, 17,600 k-points, spin-polarised): 75 s on 16 vCPUs (Intel Xeon).", "r²SCAN single point with electric field gradients on a coarser k-mesh as a check (4 atoms, 7,200 k-points, spin-polarised): 98 s on 4 vCPUs (Intel Xeon).", "r²SCAN single point (4 atoms, 3,744 k-points, spin-polarised): 89 s on 4 vCPUs (AMD EPYC).", "Together these used 32 vCPU-minutes."]}}